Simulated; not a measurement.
{"formula": "BeSiAs2", "space_group": "I-42d", "property": "point defect", "of": {"defect": "interstitial H"}, "method": {"name": "DD-RSH-CAM supercell at one k-point, with the atoms held where r²SCAN left them after a search in PBEsol, and corrected for its size", "program": "VASP 6.6.1, with our DFT code for the band gap and the permittivities, and pydefect 0.10.1 for the correction", "known_error": "Hydrogen's levels were 0.13 eV from measured ones on average in eight semiconductors."}, "notes": ["Charges from +1 to −1 were calculated, in a supercell of 48 atoms whose images lie 10.0 Å apart. There, at one mean-value k-point, away from Γ, VASP relaxed nine defect structures with PBEsol, and then, with r²SCAN, the best at each charge that the defect held. A relaxation stops, often at its first step in the second functional, once it is predicted to gain under 4 meV more in the first or 8 meV in the second, and that gain is counted. One that runs out of steps may have up to 50 meV left. The size correction (after Kumagai and Oba) uses a static permittivity of 10.5 to 10.8 by axis.", "VASP then ran DD-RSH-CAM on four of the defect's structures and on the perfect cell, with the atoms held. Those are the states that were stable in r²SCAN or might become so, and the hybrid hasn't tested any other charge. The valence-band top is the perfect cell's highest level, moved by r²SCAN's step from its k-point to the true top, and the gap of 1.7 eV is DD-RSH-CAM's by our DFT code. DD-RSH-CAM's share of exact exchange falls from 100% at short range to 10% at long range, which is the inverse of the crystal's electronic permittivity, and is half way between at 0.4 Å.", "Only its likeliest places were calculated, so a lower one may have been missed. Only the nearest neighbours are listed, so longer bonds may be left out.", "The remaining notes are on the crystal's structure and ground state.", "The gap in r²SCAN is typically 20 to 30% too narrow, by our tests."], "values": {"host_band_gap_eV": 1.68, "stable_charges": [1, -1], "transition_levels": [{"charges": "+1/-1", "above_valence_band_eV": 0.97, "below_conduction_band_eV": 0.71}]}, "structure": {"cell": {"a": 5.334, "c": 10.646}, "sites": [["Be", "4a", 0, 0, 0], ["Si", "4b", 0, 0, 0.5], ["As", "8d", 0.2331, 0.25, 0.125]], "relaxed_in": "r²SCAN", "starting_structure": "a calculated one from the Materials Project"}, "ground_state": {"method": "r²SCAN", "program": "our DFT code", "energy_above_hull_meV_per_atom": 0, "magnetic_order": "none"}, "notes_on_the_results": {"notes": ["As the Fermi level rises through the gap, the defect's charge goes from +1 to −1. (+1/−1) lies 0.97 eV above the valence-band top and 0.71 eV below the conduction-band bottom. It takes more than one electron at once (negative U), and there the charge 0 lies 0.67 eV higher by a hydrogen-like estimate.", "Counting from the valence-band top, the study from r²SCAN's energies, in HSE06's gap of 1.7 eV, has (+1/−1) at 0.84 eV. That puts (+1/−1) 0.81 eV below HSE06's conduction-band bottom.", "At a charge of +1, it has 1 As at 1.52 Å and 1 Be at 1.61 Å. At a charge of −1, it has 1 Si at 1.63 Å."]}, "run_times": {"this_property": ["Our DFT code, r²SCAN DFPT permittivity and Born charges with their ground state (8 atoms, 147 k-points, further k-points of its own for the field's response): 14 s on 16 vCPUs (AMD EPYC).", "Our DFT code, RPA@r²SCAN dielectric matrix at one q-point with its ground state (8 atoms, 4 k-points, 632 empty bands, 150 eV screening cutoff): 14 s on 16 vCPUs (AMD EPYC).", "Our DFT code, DD-RSH-CAM single point (8 atoms, 5×5×5 k-mesh): 37 s on 16 vCPUs (AMD EPYC).", "Our DFT code, DD-RSH-CAM's screened stand-in single point with band energies (8 atoms, 5×5×5 k-mesh, bands at 2 k-points): 68 s on 16 vCPUs (AMD EPYC).", "Our DFT code, r²SCAN single point (8 atoms, 75 k-points): 7 s on 4 vCPUs (AMD EPYC).", "Our DFT code, HSE06 single point with band energies (8 atoms, 5×5×5 k-mesh, bands at 2 k-points): 38 s on 16 vCPUs (AMD EPYC).", "Our DFT code, r²SCAN single point with band energies (8 atoms, 147 k-points, bands at 4 k-points): 8 s on 4 vCPUs (AMD EPYC).", "Our DFT code, r²SCAN DFPT Γ-point phonons, permittivity and Born charges with their ground state (8 atoms, 147 k-points, further k-points of its own for the field's response): 25 s on 16 vCPUs (AMD EPYC).", "pydefect, finite-size charge corrections, 15 runs: 2 to 3 s each on 4 vCPUs, summing to 38 s.", "Its runs, timed or not, include those on the perfect crystal, and the semilocal search for the defect's structures."]}}